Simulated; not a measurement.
{"formula": "Ba2SrAl2Sb4", "space_group": "C2/m", "property": "spin–orbit splittings at the band edges", "method": {"name": "r²SCAN with spin–orbit coupling", "program": "dft", "known_error": "In our tests on 11 semiconductors with no atom heavier than tellurium, r²SCAN's split-off energies were typically 5% under the measured ones (in Carrier and Wei, arXiv:cond-mat/0403409), while its gaps are usually too narrow, and its spin splittings have had only one test against measurement (Sakano et al., arXiv:1205.3005)."}, "notes": ["The bands, and so the gap, were made self-consistent with spin–orbit coupling, with no atom moved.", "The crystal has an inversion, which with time reversal keeps every level twofold, so no band's spins are split.", "The ground state's gap with the coupling is from another run, whose band edges were sought in another way.", "Coordinates of k are in the reciprocal axes of the conventional cell."], "caution": "The crystal's structure or ground state is in some doubt; see the notes after the results.", "structure": {"cell": {"a": 17.129, "b": 4.473, "c": 8.34, "beta": 109.81}, "sites": [["Ba", "4i", 0.1258, 0, 0.5483], ["Sr", "2a", 0, 0, 0], ["Al", "4i", 0.3299, 0, 0.024], ["Sb", "4i", 0.2117, 0, 0.1875], ["Sb", "4i", 0.4753, 0, 0.2663]], "relaxed_in": "r²SCAN+rVV10", "starting_structure": "a calculated one from the Alexandria database"}, "values": {"r²SCAN_gap_without_the_coupling_eV": 0.07, "r²SCAN_gap_with_the_coupling_eV": 0.07, "valence_top_at": "near k = (0.99, 0.12, 0)", "conduction_bottom_at": "zone-boundary point k = (1, 0, 0)", "valence_spin_splitting_meV": 0, "valence_spin_splitting_coefficient_α_eV_Å": 0, "conduction_spin_splitting_meV": 0, "conduction_spin_splitting_coefficient_α_eV_Å": 0}, "ground_state": {"method": "r²SCAN+rVV10", "program": "dft", "energy_above_hull_meV_per_atom": 15, "magnetic_order": "none"}, "notes_on_the_results": {"notes": ["Without the coupling, neither edge is a threefold level that lies clear of the other bands, so no split-off energy is given.", "The remaining notes are on the crystal's structure and ground state.", "In r²SCAN+rVV10, a gap as narrow as this crystal's is often half the real one, or less."]}, "run_times": {"this_property": ["r²SCAN single point, 2 runs (9 atoms): 8 s (36 k-points) and 17 s (144 k-points) on 4 vCPUs (AMD EPYC).", "r²SCAN single point (9 atoms, 360 k-points): 12 s on 16 vCPUs (AMD EPYC).", "r²SCAN single point with band energies (9 atoms, 80 k-points, bands at 143 k-points): 13 s on 16 vCPUs (AMD EPYC).", "r²SCAN single point with band energies, 2 runs (9 atoms, 80 k-points): 12 s (bands at 15 k-points) and 13 s (bands at 14 k-points) on 4 vCPUs (AMD EPYC).", "r²SCAN+SOC single point with band energies (9 atoms, 60 k-points, with a search for the band edges over many further k-points): 14 s on 16 vCPUs (AMD EPYC).", "Together these used 14 vCPU-minutes."]}}